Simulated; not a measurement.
{"formula": "FrPu2Cl6", "space_group": "C2/m", "property": "band gap", "method": {"name": "HSE06, without phonons or spin–orbit coupling", "program": "dft", "known_error": "We have no test on such magnets, and in our tests on four magnetic dioxides of actinides HSE06 missed the measured gap by 0.3 eV on average."}, "notes": ["The least direct gap is taken within one spin.", "Spin–orbit coupling, which is left out, splits a partly filled f shell, and may change this gap markedly.", "Coordinates of k are in the reciprocal axes of the conventional cell.", "The remaining notes are on the crystal's structure and ground state.", "Nearly all the compounds of Fr from which the hull is built are copies of like elements' compounds, so a missing competing phase is likelier than usual.", "A partly filled 5f shell has several states in r²SCAN, and a calculation can end in one that is up to 0.1 eV per atom above the lowest, with another gap and another ranking of the magnetic orders. An order of the 5f electrons can distort a crystal far more here than it really does: in our tests it strained a cubic one by 3.5%.", "r²SCAN puts the filled 5f levels of plutonium too high and the empty ones too low, so the real gap may be much wider than r²SCAN's, as it was by 1.5 to 2 eV in our tests of three dioxides.", "r²SCAN+rVV10 can choose the wrong magnetic order, or give one to a crystal that really has none."], "caution": "The crystal's structure or ground state is in some doubt; see the notes after the results.", "values": {"band_gap_eV": 0.63, "gap_type": "indirect, but nearly direct", "valence_top_at": "zone-boundary point k = (0, 1, 0.5)", "conduction_bottom_at": "zone-boundary point k = (0, 1, 0)", "least_direct_gap_eV": 0.64, "least_direct_gap_at": "zone-boundary point k = (0, 1, 0.5)", "band_gap_with_spin_orbit_eV": null}, "structure": {"cell": {"a": 7.584, "b": 12.327, "c": 7.249, "beta": 91.02}, "sites": [["Fr", "2a", 0, 0, 0], ["Pu", "4h", 0, 0.3309, 0.5], ["Cl", "4i", 0.3777, 0, 0.2805], ["Cl", "8j", 0.2099, 0.1952, 0.7251]], "relaxed_in": "r²SCAN+rVV10", "starting_structure": "a guess, made by putting other elements into another crystal's structure, with its cell estimated from like compounds, by learned potentials and a fit to DFT's volumes"}, "ground_state": {"method": "r²SCAN+rVV10", "program": "dft", "energy_above_hull_meV_per_atom": 56, "band_gap_eV": 0.28, "band_gap_with_spin_orbit_eV": 0.25, "magnetic_order": "ferromagnetic", "kind_of_order_is_decided_in_this_method": false}, "notes_on_the_results": {"notes": ["Both edges belong to the majority spin.", "HSE06 with spin–orbit coupling isn't set up here for magnets. The change that the coupling makes in r²SCAN+rVV10 would leave a gap of 0.60 eV, but what it does to this partly filled shell there needn't hold in HSE06.", "The remaining notes are on the crystal's structure and ground state.", "The crystal's relaxation began in space group P-31m with 9 atoms in the primitive cell, and didn't keep that symmetry.", "The ground state's moments on plutonium are the spins alone, without the orbital moments that spin–orbit coupling brings. The real moments on plutonium, and their order, may be quite different, or they may vanish.", "The magnetic order is undecided, since the lowest states are too close to rank with confidence."]}, "run_times": {"this_property": ["HSE06 single point with band energies, 3 runs (9 atoms, 3×3×3 k-mesh, spin-polarised): from 3.7 min (bands at 5 k-points) to 18 min (bands at 7 k-points) on 32 vCPUs (Intel Xeon), summing to 30 min.", "PBEsol+U single point, 2 runs (9 atoms, 8 k-points, spin-polarised): 12 to 23 s each on 4 vCPUs (Intel Xeon).", "PBEsol+U search for the lowest filling of the orbitals (9 atoms, 8 k-points, spin-polarised, light settings): 2.3 min on 4 vCPUs (Intel Xeon).", "Together these used 16 vCPU-hours."]}}